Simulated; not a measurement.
{"formula": "MnH2Br6", "space_group": "C2/c", "property": "refractive index and optical absorption", "method": {"name": "r²SCAN+U+rVV10 by independent particles, moved to HSE06's gap, without excitons, local fields, phonons or spin–orbit coupling", "program": "dft", "known_error": "We have no test on magnets, and in our tests on 54 other crystals with direct gaps over 1.2 eV, it missed the refractive index measured below the gap by 3% on average."}, "notes": ["HSE06 can hold up moments and open a false gap in a compound that is really a metal, as many with one d electron or a mixed valence are.", "The onsets share the error of HSE06's gap. In our tests on 44 magnetic insulators of 3d metals, HSE06 missed the measured gap, mostly an edge of absorption, by 0.7 eV on average, and was usually too wide.", "Coordinates of k are in the reciprocal axes of the conventional cell.", "The remaining notes are on the crystal's structure and ground state.", "In our tests on five chlorides and bromides, the gap in r²SCAN with a U was up to 1.5 eV too narrow.", "r²SCAN+U+rVV10 can choose the wrong magnetic order, or give one to a crystal that really has none."], "caution": "Some of these results are doubtful; see the notes after them.", "values": {"refractive_index_at_long_wavelengths": 2.55, "electronic_permittivity": 6.53, "refractive_index_at_589_nm": 1.93, "refractive_index_at_589_nm_by_polarisation": {"along b": 1.74, "at 41° from c": 2.13, "at 47° from a": 1.97}, "birefringence_at_long_wavelengths": 0.429, "birefringence_at_589_nm": 0.39, "abbe_number": null, "onset_of_direct_absorption_at_1_per_μm_eV": 0.9, "onset_above_band_gap_eV": 0.13, "onset_of_direct_absorption_at_10_per_μm_eV": 1.28, "direct_absorption_at_589_nm_per_μm": 19, "efficiency_of_an_ideal_solar_cell_0.5_μm_thick_by_direct_absorption_percent": 23.4}, "structure": {"cell": {"a": 12.989, "b": 11.445, "c": 6.234, "beta": 96.03}, "sites": [["Mn", "4e", 0, 0.0895, 0.25], ["H", "8f", 0.1264, 0.4784, 0.8098], ["Br", "8f", 0.1084, 0.0729, 0.5997], ["Br", "8f", 0.1135, 0.2345, 0.1322], ["Br", "8f", 0.1287, 0.4051, 0.6208]], "relaxed_in": "r²SCAN+U+rVV10 (U = 1.7 eV on Mn)", "starting_structure": "a guess, made by putting other elements into another crystal's structure, and relaxing or resizing it with learned potentials"}, "ground_state": {"method": "r²SCAN+U+rVV10", "program": "dft", "energy_above_hull_meV_per_atom": 114, "magnetic_order": "ferromagnetic", "kind_of_order_is_decided_in_this_method": false}, "notes_on_the_results": {"notes": ["Every transition is moved up by 0.70 eV, which makes the least direct gap 0.90 eV, as in HSE06. The band gap in HSE06 is 0.78 eV, and without phonons nothing is absorbed between the two.", "The transition across r²SCAN+U+rVV10's least direct gap, at the zone-boundary point k = (1, 0, 0), is forbidden or nearly so: its Kane energy 2|p|²/m is under 0.01 eV. The first transition at that point whose mean Kane energy is 1 eV or more lies 2.95 eV higher.", "The polarisations' onsets lie close together: their spread, from where one reaches 1 per μm to where all do, is 0.07 eV.", "Up to 8 eV, the mean ε₂, smoothed by 0.1 eV, has peaks of 6.1 at 1.7 eV, 4.1 at 3.9 eV and 1.4 at 5.8 eV.", "Light of 589 nm lies above the direct gap, so the index there is the real part of a complex one, which we haven't tested and which can change fast with the wavelength. The mean index doesn't rise from 656 nm to 486, where it is 2.10 and 1.70, so it has no Abbe number.", "Sunlight (AM1.5G) offers 56.0 mA/cm² above the band gap of 0.78 eV, of which a film 500 nm thick on a mirror, with no reflection at its front, absorbs 51.6 by direct transitions. With only the radiative loss of a perfect absorber with that gap, a film's efficiency would be 23.4%. That is as uncertain as the absorption near the edge.", "The shift exceeds the gap that it corrects, so the strength of the absorption near the edge is uncertain. Where that absorption is strong, the index is uncertain too, even at long wavelengths. In a magnet one shift for all transitions is crude, and those within an ion's own shell, which colour many such crystals, are missing. Local fields would lower the index and the absorption most for light polarised perpendicular to its chains.", "The remaining notes are on the crystal's structure and ground state.", "The crystal's relaxation moved far from the starting structure.", "The magnetic order is undecided, since the lowest states are too close to rank with confidence."]}, "run_times": {"this_property": ["HSE06 single point with band energies, 2 runs (18 atoms, 16 k-points, spin-polarised): 40 s (bands at 5 k-points) and 1.8 min (bands at 2 k-points) on 16 vCPUs.", "HSE06 single point with band energies (18 atoms, 16 k-points, bands at 2 k-points, spin-polarised): 35 s on 32 vCPUs (Intel Xeon).", "PBEsol+U single point, 6 runs (18 atoms, 9 k-points, spin-polarised): 6 to 22 s each on 4 vCPUs, summing to 67 s.", "PBEsol+U search for the lowest filling of the orbitals (18 atoms, 9 k-points, spin-polarised, light settings): 7 s on 4 vCPUs (AMD EPYC).", "r²SCAN+U+rVV10 single point with independent-particle optics (18 atoms, 192 k-points, 48-point k-mesh for the optics, 156 bands, k·p interpolation between the k-points, spin-polarised): 1.8 min on 16 vCPUs (Intel Xeon).", "r²SCAN+U+rVV10 single point with independent-particle optics (18 atoms, 192 k-points, 1 k-point for the optics, 33 empty bands, spin-polarised): 2.1 min on 16 vCPUs (Intel Xeon).", "Together these used 2.1 vCPU-hours."]}}